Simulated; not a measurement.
{"formula": "AgAu4Ga2", "space_group": "C2/m", "property": "orbital make-up of the electronic states", "method": {"name": "r²SCAN, with Löwdin's projections of the states", "program": "our DFT code", "known_error": "In our tests on 61 crystals, our DFT code and VASP agreed within 0.05 eV on a centre and 1 point on a share nine times in ten, but another choice of orbitals often changes a share by 10 to 60% of itself, and typically moves a centre by 0.1 eV, or by 0.3 for an early metal's d and 0.7 for a metal's p."}, "notes": ["Our DFT code projects the states on free atoms' orbitals, made orthogonal by Löwdin's method, and our own script averages over energy, so counts and shares are approximate.", "A shell's centre is the mean energy of the middle 80% of its filled states, over all its element's atoms, and its marks are the means around their 10% and 90% points. Its count includes its share of the bonds, so a formally empty shell has one too.", "Energies are from the Fermi level, and states are counted down to −12 eV, or −17 for Ga 4s and Ga 4p. A shell may have gaps between its marks, so its centre is a mean and needn't be a level. Weight in a distant band can pull a mark far out, and the centre too.", "Densities of states are of both spins, and are converged to about 5%, except beside narrow peaks and in dips. Those at the Fermi level are averaged over about 0.1 eV, so beside a steep edge they take in its tail.", "The rest of the states lies in shells that aren't named, such as most elements' outer s, or in no orbital, as between the atoms. Most metals' empty p shells aren't projected on, so their neighbours' counts and shares take in part of that weight.", "These states are calculated without spin–orbit coupling, which would split Au 5d."], "values": {"filled_shells": {"Ag 4d": {"electrons_per_atom": 9.9, "centre_eV": -4.54, "lower_mark_eV": -6.0, "upper_mark_eV": -3.2}, "Au 5d": {"electrons_per_atom": 9.7, "centre_eV": -4.69, "lower_mark_eV": -6.2, "upper_mark_eV": -3.0}, "Ga 4s": {"electrons_per_atom": 1.3, "centre_eV": -6.83, "lower_mark_eV": -9.9, "upper_mark_eV": -1.4}, "Ga 4p": {"electrons_per_atom": 2.4, "centre_eV": -4.11, "lower_mark_eV": -7.8, "upper_mark_eV": -0.7}}, "states_at_the_fermi_level_per_eV_per_atom": 0.25, "mean_states_per_eV_per_atom_in_ranges_from_the_fermi_level": {"−1.5 to 0 eV": 0.3, "−0.3 to 0 eV": 0.26, "0 to 0.3 eV": 0.25, "0 to 1.5 eV": 0.27}, "shares_at_the_fermi_level_percent": {"Ga 4p": 36, "Au 5d": 17, "Ga 4s": 9, "Ag 4d": 2, "the rest": 35}, "states_at_the_fermi_level_per_eV_per_atom_of_its_element": {"Ag 4d": 0.042, "Au 5d": 0.075, "Ga 4s": 0.079, "Ga 4p": 0.31}}, "structure": {"cell": {"a": 7.198, "b": 7.107, "c": 5.657, "beta": 119.59}, "sites": [["Ag", "2a", 0, 0, 0], ["Au", "8j", 0.2114, 0.1971, 0.7196], ["Ga", "4i", 0.4558, 0, 0.2189]], "relaxed_in": "r²SCAN", "starting_structure": "a calculated one from the Alexandria database"}, "ground_state": {"method": "r²SCAN", "program": "our DFT code", "energy_above_hull_meV_per_atom": 80, "magnetic_order": "none"}, "notes_on_the_results": {"notes": ["Within 1.5 eV of the Fermi level the density of states, per eV and atom and averaged over about 0.1 eV, is highest (0.37) at −1.20 eV. Within 1.5 eV of the Fermi level it is lowest (0.24) at +0.15 eV."]}, "run_times": {"this_property": ["Our DFT code, r²SCAN single point with density of states (7 atoms, 448 k-points, 14×14×14 k-mesh for the density of states): 38 s on 16 vCPUs (Intel Xeon)."]}}